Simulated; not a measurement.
{"formula": "La2MgTiO6", "space_group": "P2_1/c", "property": "point defect", "of": {"defect": "La on Mg's site"}, "method": {"name": "r²SCAN supercell at one k-point, searched from several starting structures in PBEsol, corrected for its size, and set against HSE06's band edges", "program": "VASP 6.6.1, with our DFT code for the band edges and the permittivity, and pydefect 0.10.1 for the correction", "known_error": "This sort of defect wasn't checked systematically, but donors' levels deeper than 0.1 eV were 0.4 eV from measured ones on average, and anion vacancies' 0.6 eV; formation energies were 0.5 eV off for Schottky and Frenkel pairs, nearly all in halides, and a like calculation of neutral oxygen vacancies was 0.8 eV off."}, "notes": ["Charges from +1 to −1 were calculated, in a supercell of 80 atoms whose images lie 11.1 Å apart. There, at one mean-value k-point, away from Γ, VASP relaxed ten defect structures with PBEsol, and then, with r²SCAN, the best at each charge that the defect held. A relaxation stops, often at its first step in the second functional, once it is predicted to gain under 4 meV more in the first or 8 meV in the second, and that gain is counted. One that runs out of steps may have up to 50 meV left. The size correction (after Kumagai and Oba) uses a static permittivity of 30 to 33 by axis.", "Only the nearest neighbours are listed, so longer bonds may be left out. In such a compound of Ti, HSE06's gap may be too wide as well as too narrow, and the levels' depths err with it. The edges' error also passes into the formation energies of charged states, and of those with a shallow or localised carrier.", "The remaining notes are on the crystal's structure and ground state.", "In a wide-gap oxide of Ti, V, Nb, Ta, Mo or W, the gap in r²SCAN is typically 0 to 15% below the measured edge of absorption, by our tests."], "caution": "Some of these results are doubtful; see the notes after them.", "values": {"host_band_gap_eV": 4.94, "stable_charges": [1], "further_charges_may_be_stable": true, "transition_levels": [], "formation_energy_with_fermi_level_at_valence_band_top_eV": {"+1": -1.45}, "formation_energy_with_fermi_level_in_mid_gap_eV": 1.02, "growth_for_these_energies": {"favours_the_defect": "most", "chemical_potentials_from_elements_at_0_K_eV": {"La": -1.06, "Mg": -0.7}, "in_equilibrium_with": ["solid La₂O₃ from the Materials Project", "solid La₄MgTi₃O₁₂ from the Materials Project"]}, "opposite_growth": {"chemical_potentials_from_elements_at_0_K_eV": {"La": -8.05, "Mg": -4.85}, "in_equilibrium_with": ["O₂ gas at 1000 K and 1 bar", "solid MgO from the Materials Project", "solid La₂Ti₂O₇ from the Materials Project"], "adds_to_formation_energy_eV": 2.85}}, "structure": {"cell": {"a": 5.559, "b": 5.587, "c": 9.624, "beta": 125.19}, "sites": [["La", "4e", 0.2562, 0.032, 0.7495], ["Mg", "2a", 0, 0, 0], ["Ti", "2d", 0.5, 0, 0.5], ["O", "4e", 0.1795, 0.0172, 0.257], ["O", "4e", 0.2635, 0.7087, 0.0404], ["O", "4e", 0.3341, 0.2212, 0.0421]], "relaxed_in": "r²SCAN", "starting_structure": "a measured one from the Crystallography Open Database"}, "ground_state": {"method": "r²SCAN", "program": "our DFT code", "energy_above_hull_meV_per_atom": 0, "magnetic_order": "none"}, "notes_on_the_results": {"notes": ["Aligned by the mean electrostatic potential, HSE06's valence-band top lies 0.71 eV below r²SCAN's, and its conduction-band bottom 0.55 eV above r²SCAN's, whose gap is 3.68 eV with the supercell's settings. Unless it is said below, a deep level stays put while those edges move, so its depth changes by that edge's shift.", "It isn't known whether the defect can turn negative.", "At a charge of +1, it has 6 O at 2.27 to 2.29 Å, where Mg had 6 O at 2.07 Å. At a charge of 0 the defect has the localised electron. 80% of its orbital is on one Ti. The Ti's 6 bonds to O, of 1.92 to 1.98 Å, lengthen by between 0.04 and 0.07 Å.", "The following capture's numbers are only for information, and aren't settled, since the energy of one of its two charges isn't. At a charge of 0 the defect can capture a hole from the valence-band top, which frees 4.28 eV. The atoms then move, by 2.1 amu^½ Å in mass-weighted distance, and give 0.77 eV to phonons, so the emission peaks at 3.51 eV. Of that relaxation, 0.26 eV is the correction for the cell's size, mostly for the ions' polarisation beyond it. The motion and its forces are only those within the cell. By the forces that set off that motion, the phonons' mean energy is 72 meV, and so the Huang–Rhys factor is 11. That makes the band 0.55 eV wide at half its height in the cold, and 0.59 eV at 300 K. The two states' parabolas cross 4.0 eV up, which is the classical barrier to capture without light. Any error in HSE06's gap passes into these energies.", "Where La has a partly filled d or f shell, its levels are less sure, since r²SCAN misplaces such a shell. At a charge of −1 the extra electrons spread widely from each of the search's usual starting structures that settled in PBEsol, whose conduction band lies too low. A DX centre isn't ruled out.", "An electron traps itself beside it by 0.66 eV, and in the perfect crystal by 0.62 eV, so the defect hardly binds it, and the energy and levels at a charge of 0 aren't counted.", "These numbers aren't settled, and are only for information. With the Fermi level at the valence-band top, the formation energy came out at 2.83 eV at a charge of 0. A localised carrier's energy is from an orbital of the distorted cell without it, and moves with its band edge from r²SCAN to HSE06. Counted from the valence-band top, the runs put the level (+1/0) at 4.28 eV.", "O₂ is taken as no richer than at 1000 K and 1 bar, and all else is at 0 K. With the Fermi level less than 1.45 eV above the valence-band top its energy is below zero, so it would form until it had pushed the Fermi level back."]}, "run_times": {"this_property": ["Our DFT code, r²SCAN single point (20 atoms, 36 k-points): 18 s on 4 vCPUs (AMD EPYC).", "Our DFT code, HSE06 single point with band energies (20 atoms, 24 k-points, bands at 3 k-points): 62 s on 16 vCPUs (AMD EPYC).", "Our DFT code, r²SCAN single point with band energies (20 atoms, 72 k-points, bands at 4 k-points): 31 s on 4 vCPUs (AMD EPYC).", "Our DFT code, r²SCAN DFPT Γ-point phonons, permittivity and Born charges with their ground state (20 atoms, 36 k-points, further k-points of its own for the field's response): 52 s on 16 vCPUs (AMD EPYC).", "pydefect, finite-size charge corrections, 14 runs: 2 to 4 s each on 4 vCPUs (AMD EPYC), summing to 38 s.", "Its runs, timed or not, include those on the perfect crystal, and any on an element, but not those behind its hull of competing phases."]}}